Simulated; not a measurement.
{"formula": "Mg2ScSbO6", "space_group": "R3", "property": "large polarons", "method": {"name": "r²SCAN, by Fröhlich's model and Feynman's solution of it, from the band masses, the Born charges and the vibrations at Γ", "program": "dft", "known_error": "In our tests on six simple semiconductors and halides, the electrons' coupling lay within 20% of the value that follows from measurements in five (listed by Devreese, arXiv:cond-mat/0004497) and was half of it in CuCl (whose measured phonon we took from memory), and holes, edges of d or f bands and compounds of Pb, Bi or Po weren't tested."}, "notes": ["Spin–orbit coupling is left out. Where an edge is made of the levels of Sb, other than s levels, it can change that carrier's mass severalfold, and the other values change with the mass.", "Masses are in electron masses, at the polar phonons' energy from each band edge, and α is the Fröhlich coupling. The model leaves out short-range forces, which can trap a carrier whatever its α.", "Here k is in the reciprocal vectors of the cell that is given.", "The remaining notes are on the crystal's structure and ground state.", "The gap in r²SCAN is typically 20 to 30% too narrow, by our tests."], "values": {"electron_frohlich_coupling": 1.79, "electron_polaron_binding_meV": 151, "electron_polaron_mass_m_e": 0.79, "hole_frohlich_coupling": 5.45, "hole_polaron_binding_meV": 487, "hole_polaron_mass_m_e": null, "mean_longitudinal_polar_phonon_meV": 82}, "structure": {"cell": {"a": 5.205, "c": 14.033}, "sites": [["Mg", "3a", 0, 0, 0], ["Mg", "3a", 0, 0, 0.4952], ["Sc", "3a", 0, 0, 0.2098], ["Sb", "3a", 0, 0, 0.7025], ["O", "9b", 0.0339, 0.3464, 0.7706], ["O", "9b", 0.041, 0.6709, 0.275]], "relaxed_in": "r²SCAN", "starting_structure": "a calculated one from the Alexandria database"}, "ground_state": {"method": "r²SCAN", "program": "dft", "energy_above_hull_meV_per_atom": 0, "magnetic_order": "none"}, "notes_on_the_results": {"notes": ["ε∞ is 3.68 and ε₀ is 12.2, and 1/ε∞ − 1/ε₀, as a mean over directions, is 0.189. The longitudinal polar modes that screen most lie between 58 and 94 meV.", "Electrons, at Γ: the conductivity mass is 0.56, and α uses ⟨√m⟩² = 0.53. Summed over the polar modes, α is 1.79, and with a mean phonon of 82 meV the length √(ħ/2mω) is 9.3 Å. The polaron is bound by 151 meV, and its mass is 0.79.", "Holes, at a point near k = (0.35, 0.19, 0.35): the conductivity mass is 5.6, and α uses ⟨√m⟩² = 4.9. Summed over the polar modes, α is 5.45, and with a mean phonon of 82 meV the length √(ħ/2mω) is 3.1 Å. The polaron is bound by 487 meV, and its mass is 32. With the band's anisotropy, the coupling adds to the polaron's mass, to first order, as α = 6.03 would in a round band. By direction and band, the masses run from about 2.4 to 12 or more, so one mass stands for them only roughly. The polaron's mass counts as no value, since at so strong a coupling it rises steeply with any error in α, and the carrier may trap itself. Many carriers would lie further from the edge than the band was followed, so the conductivity mass and the polaron's mass are rough.", "Each band within 0.12 eV of an edge is calculated out to 0.4 Å⁻¹ from it, and interpolated smoothly between the calculated directions. The conductivity mass is from the carriers' mean squared speed in those bands, by Boltzmann's weights. Their kT is set to two fifths of the phonons' energy, so that a parabolic band's current would be carried at that energy.", "For the coupling and the range of masses, a band is taken as a parabola in each direction, which understates α and the polaron's mass where it flattens further out. Where it doesn't reach the phonons' energy, the parabola is fitted where it comes nearest to that, and is rough. In the coupling, a split-off band counts by its Boltzmann factor at 300 K, or is left out if it's over 0.04 eV away and flat in some direction. A polaron's mass is the conductivity mass times the factor that Feynman's whole solution gives for the ellipsoid that best fits its band."]}, "run_times": {"this_property": ["r²SCAN DFPT Γ-point phonons, permittivity and Born charges with their ground state (10 atoms, 98 k-points, further k-points of its own for the field's response): 5 s on one H100 GPU.", "r²SCAN single point with band energies, 2 runs (10 atoms, 98 k-points): 6 s (bands at 1 k-point) and 13 s (bands at 77 k-points) on 4 vCPUs (AMD EPYC).", "r²SCAN single point with band energies (10 atoms, 98 k-points, bands at 393 k-points): 13 s on 16 vCPUs (AMD EPYC).", "Together these used 4.7 vCPU-minutes and 5 s of an H100."]}}